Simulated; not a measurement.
{"formula": "RhAs2", "space_group": "P2_1/c", "property": "point defect", "of": {"defect": "Ge on As's site", "site": ["As", "4e", 0.1614, 0.1291, 0.8182]}, "method": {"name": "r²SCAN supercell at one k-point, searched from several starting structures in PBEsol, corrected for its size, and set against HSE06's band edges", "program": "VASP 6.6.1, with our DFT code for the band edges and the permittivity, and pydefect 0.10.1 for the correction", "known_error": "Twenty-four acceptors' levels were 0.26 eV from measured ones on average, and mostly too deep; formation energies were 0.5 eV off for Schottky and Frenkel pairs, nearly all in halides, and a like calculation of neutral oxygen vacancies was 0.8 eV off."}, "notes": ["This method can miss carriers that trap themselves on low-spin Co in its oxides, so it may miss one on Rh here, and a shallow level may in truth be deep.", "Only the nearest neighbours are listed, so longer bonds may be left out."], "caution": "The crystal's structure or ground state is in some doubt; see the notes after the results.", "values": {"host_band_gap_eV": 0.72, "stable_charges": [0, -1], "transition_levels": [{"charges": "0/-1", "above_valence_band_eV": 0.01, "below_conduction_band_eV": 0.72, "kind": "shallow acceptor"}], "formation_energy_with_fermi_level_at_valence_band_top_eV": {"0": 0.5, "-1": 0.5}, "formation_energy_with_fermi_level_in_mid_gap_eV": 0.14, "growth_for_these_energies": {"favours_the_defect": "most", "chemical_potentials_from_elements_at_0_K_eV": {"Ge": 0.0, "As": -0.29}, "in_equilibrium_with": ["elemental Ge", "solid RhGe from the Materials Project"]}}, "structure": {"cell": {"a": 6.092, "b": 6.106, "c": 6.178, "beta": 114.17}, "sites": [["Rh", "4e", 0.2278, 0.0009, 0.2114], ["As", "4e", 0.1614, 0.1291, 0.8182], ["As", "4e", 0.3434, 0.6274, 0.1311]], "relaxed_in": "r²SCAN", "starting_structure": "a calculated one from the Materials Project"}, "ground_state": {"method": "r²SCAN", "program": "our DFT code", "energy_above_hull_meV_per_atom": 0, "magnetic_order": "none"}, "notes_on_the_results": {"notes": ["Charges from +1 to −1 were calculated, in a supercell of 72 atoms whose images lie 11.3 Å apart. There, at one mean-value k-point, away from Γ, VASP relaxed seven defect structures with PBEsol, and then, with r²SCAN, the best at each charge that the defect held. A relaxation stops, often at its first step in the second functional, once it is predicted to gain under 4 meV more in the first or 8 meV in the second, and that gain is counted. One that runs out of steps may have up to 50 meV left. The size correction (after Kumagai and Oba) uses a static permittivity of 28 to 30 by axis, from our DFT code's perturbation theory with r²SCAN. That functional gives this crystal a direct gap of only 0.54 eV, so the permittivity is a rough one, from a coarse k-mesh that avoids the points of high symmetry. Of two sites it is on the one that is lowest at a charge of −1, by 0.03 eV in PBEsol. Its other charges were started only there, and on another site its levels may differ.", "Aligned by the mean electrostatic potential, HSE06's valence-band top lies 0.19 eV below r²SCAN's, and its conduction-band bottom 0.11 eV above r²SCAN's, whose gap is 0.43 eV with the supercell's settings. Unless it is said below, a deep level stays put while those edges move, so its depth changes by that edge's shift.", "The level (0/−1) is shallow: no deeper state of its hole was found by a search that began in PBEsol, and a hydrogen-like model with a calculated band mass of 0.48 free-electron masses binds it by under 0.01 eV.", "At a charge of −1, it has 3 Rh at 2.43 to 2.48 Å and 1 As at 2.47 Å, where As had 3 Rh at 2.43 Å and 1 As at 2.46 Å.", "With the Fermi level less than 0.22 eV below the conduction-band bottom its energy is below zero, so it would form until it had pushed the Fermi level back.", "The remaining notes are on the crystal's structure and ground state.", "An estimate puts this formula's other structure higher. It rests on a stored DFT result in ABINIT's r²SCAN, shifted by a fit to the scale of our DFT code's r²SCAN. Only the shift depends on a structure that a learned potential relaxed.", "In r²SCAN, a gap as narrow as this crystal's is often half the real one, or less."]}, "run_times": {"this_property": ["Our DFT code, r²SCAN single point (12 atoms, 48 k-points): 6 s on 4 vCPUs (AMD EPYC).", "Our DFT code, HSE06 single point with band energies (12 atoms, 72 k-points, bands at 7 k-points): 2.9 min on 16 vCPUs (AMD EPYC).", "Our DFT code, r²SCAN single point with band energies (12 atoms, 96 k-points, bands at 4 k-points): 9 s on 4 vCPUs (AMD EPYC).", "Our DFT code, r²SCAN DFPT permittivity and Born charges with their ground state (12 atoms, 40 k-points): 3.3 min on 16 vCPUs (AMD EPYC).", "Our DFT code, r²SCAN DFPT Γ-point phonons with their ground state (12 atoms, 40 k-points): 11 min on 16 vCPUs (AMD EPYC).", "pydefect, finite-size charge corrections, 7 runs: 2 to 3 s each on 4 vCPUs (AMD EPYC), summing to 19 s.", "Its runs, timed or not, include those on the perfect crystal, and any on an element, but not those behind its hull of competing phases."]}}